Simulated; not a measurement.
{"formula": "Rh", "space_group": "Cmcm", "property": "relaxed structure and formation energy", "method": {"name": "r²SCAN", "program": "dft", "known_error": "On elements in our tests, it missed measured volumes by 1.5% on average. Its competing phases and elements may have used any of our builds. Put on one zero, their energies agreed within 0.13 meV per atom in nine of ten, but about one magnetic run in fifty ended in another state."}, "notes": ["A learned potential took the relaxation's first steps, and DFT finished it. No distortion of lower symmetry was looked for, except any that an order of spins or orbitals brings, so the crystal may be unstable against one.", "The hull is built from a list of measured and predicted phases of these elements, in the same method. Most of those were relaxed by a learned potential and then loosely by DFT, which in a few left the potential's cell as it was.", "In our tests the cohesive energies of 22 transition metals missed by 0.4 eV per atom on average, and a compound carries its elements' errors in proportion.", "The states at the Fermi level are averaged over about 0.1 eV.", "A label such as Rh1 counts that element's sites, in the structure's order.", "The formation energy is relative to fcc Rh."], "values": {"formation_energy_eV_per_atom": 0.107, "energy_above_hull_meV_per_atom": 107, "cohesive_energy_eV_per_atom": 5.33, "band_gap_eV": 0.0, "states_at_fermi_level_per_eV_per_atom": 1.47, "unenhanced_sommerfeld_coefficient_mJ_per_K2_per_mol_of_atoms": 3.46, "density_g_per_cm3": 12.29, "volume_Å3_per_atom": 13.9, "magnetic_order": "none", "dimensions_of_bonding": 3, "is_polar": false, "nearest_neighbours_Å": {"Rh–Rh": 2.57}, "neighbours": {"Rh1": "13 Rh at 2.65 to 2.82 Å", "Rh2": "11 Rh at 2.58 to 2.68 Å", "Rh3": "12 Rh at 2.57 to 2.82 Å [anticuboctahedron]"}}, "measured": ["Measured on Rh (fcc, Fm-3m): Sommerfeld coefficient 4.7 mJ/(K²·mol of atoms).", "Measured on Rh (Fm-3m): Sommerfeld coefficient 4.9 mJ/(K²·mol of atoms) (from 1.2 to 2.0 K data).", "Measured on Rh (fcc, Fm-3m): Sommerfeld coefficient 4.9 mJ/(K²·mol of atoms).", "Measured on Rh (Fm-3m): band gap 0 eV (a metal, no gap).", "Measured on Rh (Fm-3m): cohesive energy 138 kcal/mol, or 5.98 eV per atom (heat of atomization).", "Measured on Rh (Fm-3m): cohesive energy 133 kcal/mol, or 5.77 eV per atom (300 K, heat of atomization).", "Measured on Rh (Fm-3m): cohesive energy 138 kcal/mol (heat of atomization).", "Measured on Rh (ccp, Fm-3m): density 12.41 g/cm³ (293 K).", "Measured on Rh (Fm-3m): density 12.428 g/cm³ (initial density of shock-test sample).", "Measured on Rh (Fm-3m): volume 13.75 Å³/atom (diffraction)."], "structure": {"cell": {"a": 2.683, "b": 9.9, "c": 8.372}, "sites": [["Rh", "4c", 0, 0.0244, 0.25], ["Rh", "4c", 0, 0.7567, 0.25], ["Rh", "8f", 0, 0.3713, 0.0189]], "relaxed_in": "r²SCAN", "before_relaxation": {"source": "a calculated one from the Open Quantum Materials Database", "space_group": "Cmcm", "cell": {"a": 2.707, "b": 9.995, "c": 8.386}, "sites": [["Rh", "4c", 0, 0.0214, 0.25], ["Rh", "4c", 0, 0.7536, 0.25], ["Rh", "8f", 0, 0.3712, 0.0203]]}}, "notes_on_the_results": {"notes": ["Another structure of this formula, a measured one (COD 9008482) in space group Fm-3m, lies 107 meV per atom below the crystal. That structure has a formation energy of 0.000 eV per atom and 13.7 Å³ per atom, and is listed with 1 atom in its primitive cell. On its own mesh of k-points, that structure's gap is zero in r²SCAN.", "No lower state came from starting with parallel or opposed spins."]}, "run_times": {"relaxation_and_ground_state": ["The learned potential PET-MAD, first guess at the structure, which DFT may not use (8 atoms): 17 s on 4 vCPUs (AMD EPYC).", "r²SCAN single point, 10 runs (8 atoms): from 8 s (324 k-points, light settings) to 31 s (324 k-points, spin-polarised, light settings) on 4 vCPUs, summing to 3.3 min.", "r²SCAN relaxation (8 atoms, 432 k-points, 6 steps): 12 s on 16 vCPUs (AMD EPYC).", "r²SCAN single point with band energies (8 atoms, 432 k-points, bands at 355 k-points): 12 s on 16 vCPUs (AMD EPYC).", "Together these used 21 vCPU-minutes."]}}